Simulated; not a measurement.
{"formula": "Lu2O3", "space_group": "Ia-3", "property": "large polarons", "method": {"name": "r²SCAN, by Fröhlich's model and Feynman's solution of it, from the band masses, the Born charges and the vibrations at Γ", "program": "dft", "known_error": "In our tests on six simple semiconductors and halides, the electrons' coupling lay within 20% of the value that follows from measurements in five (listed by Devreese, arXiv:cond-mat/0004497) and was half of it in CuCl (whose measured phonon we took from memory), and holes, edges of d or f bands and compounds of Pb, Bi or Po weren't tested."}, "notes": ["r²SCAN puts lutetium's filled 4f level too high, which may make the holes too heavy. In our tests on 66 wide-gap oxides of Lu, their conductivity mass in r²SCAN was typically 1.5 times that on HSE06's bands, and in 20 it was over twice that.", "Masses are in electron masses, at the polar phonons' energy from each band edge, and α is the Fröhlich coupling. The model leaves out short-range forces, which can trap a carrier whatever its α.", "The remaining notes are on the crystal's structure and ground state.", "The gap in r²SCAN is typically 20 to 30% too narrow, by our tests."], "caution": "Some of these results are doubtful; see the notes after them.", "values": {"electron_frohlich_coupling": 1.67, "electron_polaron_binding_meV": 119, "electron_polaron_mass_m_e": 0.61, "hole_frohlich_coupling": 4.05, "hole_polaron_binding_meV": 300, "hole_polaron_mass_m_e": 8.4, "mean_longitudinal_polar_phonon_meV": 70}, "structure": {"cell": {"a": 10.358}, "sites": [["Lu", "8a", 0, 0, 0], ["Lu", "24d", 0.2831, 0, 0.25], ["O", "48e", 0.0975, 0.1417, 0.6298]], "relaxed_in": "r²SCAN", "starting_structure": "a calculated one from the Materials Project"}, "ground_state": {"method": "r²SCAN", "program": "dft", "energy_above_hull_meV_per_atom": 0, "magnetic_order": "none"}, "notes_on_the_results": {"notes": ["ε∞ is 3.87 and ε₀ is 12.6, and 1/ε∞ − 1/ε₀, as a mean over directions, is 0.179. The longitudinal polar modes that screen most lie at about 72 meV.", "Electrons, at Γ: the conductivity mass is 0.44, and α uses ⟨√m⟩² = 0.44. Summed over the polar modes, α is 1.67, and with a mean phonon of 70 meV the length √(ħ/2mω) is 11.1 Å. The polaron is bound by 119 meV, and its mass is 0.61.", "Holes, at Γ: the conductivity mass is 3.2, and α uses ⟨√m⟩² = 2.6, over 3 bands. Summed over the polar modes, α is 4.05, and with a mean phonon of 70 meV the length √(ħ/2mω) is 4.6 Å. The polaron is bound by 300 meV, and its mass is 8.4. The bands' mixing, which is left out, would make the polaron heavier. By direction and band, the masses run from about 0.71 to 4.8 or more, so one mass stands for them only roughly. So heavy a carrier, with so short a length, may really be a small polaron, which this model doesn't describe.", "The remaining notes are on the crystal's structure and ground state.", "Learned potentials relaxed some other structures of this formula and put them higher, and DFT didn't calculate them, so one may still be lower."]}, "run_times": {"this_property": ["r²SCAN DFPT Γ-point phonons, permittivity and Born charges with their ground state (40 atoms, 3×3×3 k-mesh): 38 min on 16 vCPUs (Intel Xeon).", "r²SCAN single point with band energies (40 atoms, 3×3×3 k-mesh, bands at 56 k-points): 49 s on 16 vCPUs (Intel Xeon).", "Together these used 10 vCPU-hours."]}}